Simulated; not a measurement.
{"formula": "YRuAl11", "space_group": "C2/m", "property": "relaxed structure and formation energy", "method": {"name": "r²SCAN", "program": "dft", "known_error": "On alloys and other crystals with few anions or none in our tests, it missed measured formation enthalpies by 0.05 eV per atom and volumes by 1.5% on average. Its competing phases and elements may have used any of our builds. Put on one zero, their energies agreed within 0.13 meV per atom in nine of ten, but about one magnetic run in fifty ended in another state."}, "notes": ["A learned potential took the relaxation's first steps, and DFT finished it. No distortion of lower symmetry was looked for, except any that an order of spins or orbitals brings, so the crystal may be unstable against one.", "The hull is built from a list of measured and predicted phases of these elements, in the same method. Most of those were relaxed by a learned potential and then loosely by DFT, which in a few left the potential's cell as it was.", "In our tests the cohesive energies of 22 transition metals missed by 0.4 eV per atom on average, and a compound carries its elements' errors in proportion.", "The states at the Fermi level are averaged over about 0.1 eV.", "A label such as Al1 counts that element's sites, in the structure's order.", "The formation energy is relative to hcp Y (ferromagnetic in r²SCAN, unlike the real metal; the moments lower that metal by about 40 meV per Y atom), hcp Ru and fcc Al.", "Our list of phases has no other structure of this formula, so none was compared."], "values": {"formation_energy_eV_per_atom": -0.29, "energy_above_hull_meV_per_atom": 62, "cohesive_energy_eV_per_atom": 4.13, "band_gap_eV": 0.0, "states_at_fermi_level_per_eV_per_atom": 0.37, "unenhanced_sommerfeld_coefficient_mJ_per_K2_per_mol_of_atoms": 0.88, "density_g_per_cm3": 3.75, "volume_Å3_per_atom": 16.58, "magnetic_order": "none", "dimensions_of_bonding": 3, "is_polar": false, "nearest_neighbours_Å": {"Al–Al": 2.59, "Ru–Al": 2.59, "Y–Al": 3.22}, "neighbours": {"Y": "18 Al at 3.22 to 3.52 Å and 2 Ru at 3.56 Å", "Ru": "10 Al (6 at 2.59 and 4 at 2.70 Å) and 2 Y at 3.56 Å [icosahedron]", "Al1": "2 Ru at 2.59 Å, 8 Al (4 at 2.64 and 4 at 2.72 Å) and 2 Y at 3.52 Å [icosahedron]", "Al2": "10 Al at 2.59 to 2.90 Å and 2 Y at 3.41 Å [icosahedron]", "Al3": "1 Ru at 2.59 Å, 9 Al at 2.64 to 2.97 Å and 2 Y at 3.29 Å [distorted icosahedron]", "Al4": "12 Al at 2.67 to 3.23 Å, 1 Ru at 2.70 Å and 1 Y at 3.22 Å"}, "lowest_mixture_of_other_formulas": [{"formula": "YRu2Al10", "space_group": "Cmcm", "share_of_atoms": 0.5, "formation_energy_eV_per_atom": -0.561, "structure_is_from": "the Materials Project"}, {"formula": "Al", "share_of_atoms": 0.346}, {"formula": "YAl3", "space_group": "P6_3/mmc", "share_of_atoms": 0.154, "formation_energy_eV_per_atom": -0.468, "structure_is_from": "the Materials Project"}], "energy_above_that_mixture_meV_per_atom": 62}, "structure": {"cell": {"a": 5.189, "b": 12.604, "c": 7.042, "beta": 110.63}, "sites": [["Y", "2a", 0, 0, 0], ["Ru", "2d", 0, 0.5, 0.5], ["Al", "2c", 0, 0, 0.5], ["Al", "4e", 0.25, 0.25, 0], ["Al", "8j", 0.1077, 0.3916, 0.225], ["Al", "8j", 0.1869, 0.1736, 0.3591]], "relaxed_in": "r²SCAN", "before_relaxation": {"source": "a calculated one from the Alexandria database", "space_group": "C2/m", "cell": {"a": 5.198, "b": 12.616, "c": 7.156, "beta": 109.52}, "sites": [["Y", "2a", 0, 0, 0], ["Ru", "2d", 0, 0.5, 0.5], ["Al", "2c", 0, 0, 0.5], ["Al", "4e", 0.25, 0.25, 0], ["Al", "8j", 0.11, 0.3916, 0.2259], ["Al", "8j", 0.1881, 0.1737, 0.3597]]}}, "notes_on_the_results": {"notes": ["No moments survive from a start with parallel spins."]}, "run_times": {"relaxation_and_ground_state": ["The learned potential PET-MAD, first guess at the structure, which DFT may not use (13 atoms): 17 s on 4 vCPUs (AMD EPYC).", "r²SCAN single point, 2 runs (13 atoms): 12 s (48 k-points, spin-polarised) and 13 s (192 k-points, light settings) on 4 vCPUs (AMD EPYC).", "r²SCAN single point, 2 runs (13 atoms): 8 s (450 k-points) and 9 s (192 k-points, spin-polarised, light settings) on 16 vCPUs (AMD EPYC).", "r²SCAN relaxation, 2 runs (13 atoms): 10 s (192 k-points, 6 steps) and 16 s (450 k-points, 5 steps) on 16 vCPUs (AMD EPYC).", "r²SCAN single point with band energies (13 atoms, 240 k-points, bands at 338 k-points): 12 s on 16 vCPUs (AMD EPYC).", "Together these used 17 vCPU-minutes."]}}